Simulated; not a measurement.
{"formula": "LaNiIn", "space_group": "Pnma", "property": "orbital make-up of the electronic states", "method": {"name": "r²SCAN, with Löwdin's projections of the states", "program": "our DFT code", "known_error": "In our tests on 61 crystals, our DFT code and VASP agreed within 0.05 eV on a centre and 1 point on a share nine times in ten, but another choice of orbitals often changes a share by 10 to 60% of itself, and typically moves a centre by 0.1 eV, or by 0.3 for an early metal's d and 0.7 for a metal's p."}, "notes": ["Our DFT code projects the states on free atoms' orbitals, made orthogonal by Löwdin's method, and our own script averages over energy, so counts and shares are approximate.", "A shell's centre is the mean energy of the middle 80% of its filled states, over all its element's atoms, and its marks are the means around their 10% and 90% points. Its count includes its share of the bonds, so a formally empty shell has one too.", "Energies are from the Fermi level, and states are counted down to −12 eV, or −17 for La 5d, In 5s and In 5p. A shell may have gaps between its marks, so its centre is a mean and needn't be a level. Weight in a distant band can pull a mark far out, and the centre too.", "Densities of states are of both spins, and are converged to about 5%, except beside narrow peaks and in dips. Those at the Fermi level are averaged over about 0.1 eV, so beside a steep edge they take in its tail.", "The rest of the states lies in shells that aren't named, such as most elements' outer s, or in no orbital, as between the atoms. Most metals' empty p shells aren't projected on, so their neighbours' counts and shares take in part of that weight.", "The d shell of La is wide enough to take in part of the neighbours' states, so its weight in the filled states and at the Fermi level can be too high.", "The f shell of La is empty in the free atom, so its count is mixed in from other states, and its weight in the filled states and at the Fermi level depends much on the projection.", "These states are calculated without spin–orbit coupling, which would split In 5p."], "caution": "The crystal's structure or ground state is in some doubt; see the notes after the results.", "structure": {"cell": {"a": 7.237, "b": 4.622, "c": 7.971}, "sites": [["La", "4c", 0.0519, 0.25, 0.1691], ["Ni", "4c", 0.2679, 0.25, 0.8845], ["In", "4c", 0.1371, 0.25, 0.5665]], "relaxed_in": "r²SCAN", "starting_structure": "a calculated one from the Alexandria database"}, "values": {"filled_shells": {"La 5d": {"electrons_per_atom": 2.3, "centre_eV": -2.3, "lower_mark_eV": -5.5, "upper_mark_eV": -0.6}, "La 4f": {"electrons_per_atom": 0.2, "centre_eV": -1.55, "lower_mark_eV": -3.2, "upper_mark_eV": -0.4}, "Ni 3d": {"electrons_per_atom": 8.9, "centre_eV": -1.84, "lower_mark_eV": -2.5, "upper_mark_eV": -1.2}, "In 5s": {"electrons_per_atom": 1.1, "centre_eV": -5.96, "lower_mark_eV": -7.5, "upper_mark_eV": -2.7}, "In 5p": {"electrons_per_atom": 2.2, "centre_eV": -2.4, "lower_mark_eV": -5.1, "upper_mark_eV": -0.6}}, "states_at_the_fermi_level_per_eV_per_atom": 0.39, "mean_states_per_eV_per_atom_in_ranges_from_the_fermi_level": {"−1.5 to 0 eV": 0.71, "−0.3 to 0 eV": 0.27, "0 to 0.3 eV": 0.62, "0 to 1.5 eV": 0.84}, "shares_at_the_fermi_level_percent": {"La 5d": 41, "In 5p": 21, "Ni 3d": 19, "La 4f": 5, "In 5s": 2, "the rest": 11}, "states_at_the_fermi_level_per_eV_per_atom_of_its_element": {"La 5d": 0.48, "La 4f": 0.056, "Ni 3d": 0.23, "In 5s": 0.025, "In 5p": 0.24}}, "ground_state": {"method": "r²SCAN", "program": "our DFT code", "energy_above_hull_meV_per_atom": 46, "magnetic_order": "none"}, "notes_on_the_results": {"notes": ["Within 1.5 eV of the Fermi level the density of states, per eV and atom and averaged over about 0.1 eV, is highest (1.71) at the lower end of that range. Within 1.5 eV of the Fermi level it is lowest (0.26) at −0.20 eV.", "The remaining notes are on the crystal's structure and ground state.", "The crystal lies 46 meV per atom above another structure of this formula, one from OQMD in space group C2/m."]}, "run_times": {"this_property": ["Our DFT code, r²SCAN single point with density of states (12 atoms, 200 k-points, 1,134-point k-mesh for the density of states): 1.8 min on 16 vCPUs (Intel Xeon)."]}}